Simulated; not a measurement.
{"formula": "LaFeCoSi2", "space_group": "I-4m2", "property": "plasma frequency and Fermi velocity", "method": {"name": "r²SCAN", "program": "The DFT code and BoltzTraP2 26.3.1", "known_error": "In our tests on 28 metals, its plasma frequencies missed the measured ones by 13% in the median and were mostly too high, most of all in the magnets Fe and FeSn, at 1.7 and 2.6 times the measured."}, "notes": ["BoltzTraP2 interpolated the bands from 135 irreducible k-points. The sums over the Fermi surface are at 300 K, without spin–orbit coupling. The plasma frequency is Drude's, unscreened. All electrons are taken to have one mean free path λ, which isn't calculated. Correlations that make electrons heavier are left out.", "These are the figures of the magnetic order that is given, and can change much with that order.", "The remaining notes are on the crystal's structure and ground state.", "r²SCAN puts the magnetic metals Cr, Fe and Co too low in energy beside many of their compounds, so one that has been made can seem unstable, most of all where that element is among its competing phases.", "r²SCAN can give a metal moments that are too large, or that the real one lacks, and can choose the wrong order."], "values": {"plasma_frequency_eV": 2.46, "rms_fermi_velocity_1e5_m_per_s": 2.35, "resistivity_times_mean_free_path_1e-16_ohm_m2": 20.3, "lowest_plasma_frequency_eV": 2.29, "highest_plasma_frequency_eV": 2.54, "resistivity_times_mean_free_path_along_best_axis_1e-16_ohm_m2": 19.0, "resistivity_times_mean_free_path_along_worst_axis_1e-16_ohm_m2": 23.6}, "structure": {"cell": {"a": 4.032, "c": 10.085}, "sites": [["La", "2a", 0, 0, 0], ["Fe", "2c", 0, 0.5, 0.25], ["Co", "2d", 0, 0.5, 0.75], ["Si", "4e", 0, 0, 0.359]], "relaxed_in": "r²SCAN", "starting_structure": "a calculated one from the Open Quantum Materials Database"}, "ground_state": {"method": "r²SCAN", "program": "dft", "energy_above_hull_meV_per_atom": 34, "magnetic_order": "antiferromagnetic"}, "notes_on_the_results": {"notes": ["The plasma frequency is 2.54 eV in the ab plane and 2.29 along c, with a root mean square of 2.46. On their own k-mesh, these sums have 0.68 states per eV and atom at the Fermi level.", "The resistivity times λ is 19.0 × 10⁻¹⁶ Ω m² in the ab plane and 23.6 along c, with a harmonic mean of 20.3."]}, "run_times": {"this_property": ["r²SCAN single point with band energies, 3 runs (10 atoms, 576 k-points, spin-polarised): from 19 s (bands at 56 k-points) to 37 s (bands at 320 k-points) on 16 vCPUs (AMD EPYC), summing to 78 s.", "BoltzTraP2, band interpolation and Boltzmann transport, 2 runs (10 atoms, 14 bands): 5 s (56 irreducible k-points) and 5 s (135 irreducible k-points) on 4 vCPUs (AMD EPYC).", "Together these used 21 vCPU-minutes."]}}